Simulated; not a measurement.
{"material": "LaAl₀.₂₅Sc₀.₇₅O₃/KTaO₃ on KTaO₃(001)", "family": "junctions of perovskite oxides", "design": {"substrate": "KTaO3", "face": "001", "first": "LaAl0.25Sc0.75O3", "second": "KTaO3"}, "junction": "LaAl₀.₂₅Sc₀.₇₅O₃/KTaO₃ on KTaO₃(001)", "structure": "perovskite", "substrate": "KTaO₃", "face": "(001)", "method": {"program": "dft", "version": "0.2.0 for most permittivities and relaxations of superlattices", "settings": "PAW at 520 eV. Each layer is relaxed in r²SCAN as a strained bulk crystal. Its band edges are those of a dielectric-dependent hybrid, which is PBE0 with its share of exact exchange set once to the inverse of the layer's electronic permittivity in r²SCAN. r²SCAN adds the shifts from a finer k-mesh and from spin–orbit coupling. The potentials at the atoms of an r²SCAN superlattice line up the two layers, whose middles are held while the interfaces relax, and the barriers are the mean of its two interfaces'."}, "check_against_measurements": {"summary": "The barrier for holes was compared with five measured junctions (Schafranek et al., 2011; Treske et al., 2015; Baniecki et al., 2017; Kim et al., 2019; Hoffmann et al., 2026), which are too few for a verdict. Two of the five are photoemission values that their authors think 0.3 and 0.4 eV too small, and two more junctions were left out since laboratories disagree. Its mean error was 0.58 eV in a value, more than the measured values' mean size of 0.34 eV, and 0.43 eV in a change between two junctions, which beats predicting no change (0.73 eV) only through one of the five. Two barriers calculated as 1.1 eV were measured as 0.16 and 0.30 eV, and one calculated as −0.54 eV as 0.15 eV. HSE06, which hadn't been chosen beforehand, did better on the same five, with 0.37 eV in a value and 0.16 eV in a change. The barrier for electrons did worse than predicting no change, with a mean error of 1.2 eV on six junctions, whose values were derived from valence offsets and gaps, or from tunnelling fits that their authors call underestimates (Kim et al., 2017 and 2019; Cho et al., 2021). Alloys and the gaps are unchecked.", "properties": {"barrier for holes": {"bar": "missed, with too few cases, an error in a change of 0.43 eV, against a bar of 0.35 and 0.73 for predicting no change, and an error in a value of 0.58 eV, against a bar of 0.17", "least_change_taken_as_resolved": "0.75 eV"}}, "failed": {"barrier for electrons": "an error in a change of 0.83 eV, against a bar of 0.13 and 0.27 for predicting no change"}}, "warnings": "An alloy is one small ordered cell, the interfaces are undoped, and the atoms don't vibrate. Whether a layer could be grown, or would relax its strain, separate or take another structure, is untested. Each bulk layer keeps a centre of inversion, so a ferroelectric is calculated unpolarised. The superlattice's free planes can polarise. In five junctions with a titanate, barring their moves in the plane changed the r²SCAN line-up by up to 0.05 eV. Relaxed in the DFT code's r²SCAN, eleven alloys' lattice constants lay from 0.1% below to 0.8% above the interpolated ones, so an alloy's strains can be out by that much. Two B cations in equal amounts are in rock-salt order, whose gap may be far from a random alloy's. The layers share an AO plane at one interface and a BO₂ plane at the other, and the barriers are the mean of the two. Those planes leave no charge even where the cations' valences differ, so any electron gas is left out.", "definitions": "The barrier for electrons is the second layer's conduction edge less the first's, and that for holes is the first's valence edge less the second's. Of the four methods, the last is the result, and the only one that the check against measurements speaks of. The substrate only sets the lattice in the plane. Strain is positive under tension, against a lattice that in an alloy is interpolated linearly between calculated ones.", "barriers_from_the_first_layer_into_the_second_eV": {"r²SCAN": {"electrons": -2.087, "holes": 0.174}, "HSE06": {"electrons": -2.439, "holes": 0.16}, "dielectric-dependent hybrid": {"electrons": -2.441, "holes": 0.079}, "that hybrid with spin–orbit coupling": {"electrons": -2.595, "holes": 0.087}}, "calculated_alignment": "between straddling and staggered, as one barrier is under 0.1 eV", "layers": [{"material": "LaAl₀.₂₅Sc₀.₇₅O₃", "is_an_ordered_model_of_an_alloy": true, "strains_along_the_cell_vectors_in_the_plane_percent": [0.05, 0.05], "principal_strains_in_the_plane_percent": [0.05, 0.05], "strain_along_the_growth_percent": 0.19, "mean_bonds_A": {"Al–O": 1.955, "Sc–O": 2.089}, "mean_B_O_B_angles_degrees": {"in the plane": 152.9, "across the plane": 152.2}, "electronic_permittivity_r2scan": 4.59, "share_of_exact_exchange": 0.218, "orbitals_of_the_edges_r2scan": {"valence": {"O 2p": 0.973, "La 5p": 0.009, "La 5d": 0.009}, "conduction": {"O 2p": 0.034, "Sc 3d": 0.549, "La 5d": 0.137, "La 4f": 0.278}}, "gap_eV": {"r²SCAN": 4.539, "HSE06": 5.858, "dielectric-dependent hybrid": 6.284, "that hybrid with spin–orbit coupling": 6.283}, "structure_before_relaxing_A": {"symbols": ["O", "O", "O", "O", "O", "O", "O", "O", "O", "O", "O", "O", "Al", "Sc", "Sc", "Sc", "La", "La", "La", "La"], "cell": [[5.643, 0.0, 0.0], [0.0, 5.643, 0.0], [0.0, 0.0, 7.974455]], "positions": [[1.269675, 1.551825, -0.19934], [4.091175, 1.269675, 0.19934], [1.551825, 4.373325, -0.19934], [4.373325, 4.091175, 0.19934], [0.28218, 0.0, 1.993614], [2.53932, 2.8215, 1.993614], [1.269675, 1.551825, 4.186568], [4.091175, 1.269675, 3.787887], [1.551825, 4.373325, 4.186568], [4.373325, 4.091175, 3.787887], [-0.28218, 0.0, 5.980841], [3.10368, 2.8215, 5.980841], [0.0, 0.0, 0.0], [2.8215, 2.8215, 0.0], [0.0, 0.0, 3.987228], [2.8215, 2.8215, 3.987228], [2.8215, 0.0, 1.993614], [0.0, 2.8215, 1.993614], [2.8215, 0.0, 5.980841], [0.0, 2.8215, 5.980841]]}, "structure_after_relaxing_A": {"symbols": ["O", "O", "O", "O", "O", "O", "O", "O", "O", "O", "O", "O", "Al", "Sc", "Sc", "Sc", "La", "La", "La", "La"], "cell": [[5.643, 0.0, 0.0], [0.0, 5.643, 0.0], [0.018264, 0.004379, 7.992358]], "positions": [[1.213112, 1.518129, 7.652735], [4.147258, 1.197179, 0.344762], [1.514007, 4.4502, 7.647595], [4.448152, 4.12925, 0.339622], [0.473414, 0.109011, 1.898448], [2.337037, 2.953536, 1.986956], [1.129758, 1.702002, 4.36009], [3.955409, 1.119134, 3.61076], [1.705855, 4.528245, 4.381598], [4.531507, 3.945377, 3.632268], [5.187851, -0.104632, 6.09391], [3.324227, 2.693843, 6.005402], [-0.0, 0.0, -0.0], [2.8215, 2.8215, 0.0], [0.009132, 0.002189, 3.996179], [2.830632, 2.823689, 3.996179], [2.865779, -0.173283, 1.949514], [-0.03225, 2.625654, 1.948494], [2.795485, 0.177662, 6.042843], [0.050514, 3.021725, 6.043863]]}}, {"material": "KTaO₃", "is_an_ordered_model_of_an_alloy": false, "strains_along_the_cell_vectors_in_the_plane_percent": [0.0, 0.0], "principal_strains_in_the_plane_percent": [0.0, 0.0], "strain_along_the_growth_percent": -0.0, "mean_bonds_A": {"Ta–O": 1.995}, "mean_B_O_B_angles_degrees": {"in the plane": 180.0, "across the plane": 180.0}, "electronic_permittivity_r2scan": 4.91, "share_of_exact_exchange": 0.204, "orbitals_of_the_edges_r2scan": {"valence": {"O 2p": 1.0}, "conduction": {"Ta 5d": 1.0}}, "gap_eV": {"r²SCAN": 2.626, "HSE06": 3.579, "dielectric-dependent hybrid": 3.922, "that hybrid with spin–orbit coupling": 3.775}, "structure_before_relaxing_A": {"symbols": ["O", "O", "O", "O", "O", "O", "O", "O", "O", "O", "O", "O", "Ta", "Ta", "Ta", "Ta", "K", "K", "K", "K"], "cell": [[5.643, 0.0, 0.0], [0.0, 5.643, 0.0], [0.0, 0.0, 7.98]], "positions": [[1.269675, 1.551825, -0.19951], [4.091175, 1.269675, 0.19951], [1.551825, 4.373325, -0.19951], [4.373325, 4.091175, 0.19951], [0.282136, 0.0, 1.995], [2.539364, 2.8215, 1.995], [1.269675, 1.551825, 4.18951], [4.091175, 1.269675, 3.79049], [1.551825, 4.373325, 4.18951], [4.373325, 4.091175, 3.79049], [-0.282136, 0.0, 5.985], [3.103636, 2.8215, 5.985], [0.0, 0.0, 0.0], [2.8215, 2.8215, 0.0], [0.0, 0.0, 3.99], [2.8215, 2.8215, 3.99], [2.8215, 0.0, 1.995], [0.0, 2.8215, 1.995], [2.8215, 0.0, 5.985], [0.0, 2.8215, 5.985]]}, "structure_after_relaxing_A": {"symbols": ["O", "O", "O", "O", "O", "O", "O", "O", "O", "O", "O", "O", "Ta", "Ta", "Ta", "Ta", "K", "K", "K", "K"], "cell": [[5.643, 0.0, 0.0], [0.0, 5.643, 0.0], [0.0, 0.0, 7.979833]], "positions": [[1.410542, 1.410984, 7.979311], [4.232042, 1.410516, 0.000522], [1.410958, 4.232484, 7.979311], [4.232458, 4.232016, 0.000522], [0.000791, -5.2e-05, 1.994958], [2.820709, 2.821448, 1.994958], [1.410542, 1.410984, 3.990439], [4.232042, 1.410516, 3.989395], [1.410958, 4.232484, 3.990439], [4.232458, 4.232016, 3.989395], [5.642209, 5.2e-05, 5.984875], [2.822291, 2.821552, 5.984875], [0.0, -0.0, 0.0], [2.8215, 2.8215, 0.0], [0.0, -0.0, 3.989917], [2.8215, 2.8215, 3.989917], [2.821659, -0.000217, 1.994958], [-0.000159, 2.821283, 1.994958], [2.821341, 0.000217, 5.984875], [0.000159, 2.821717, 5.984875]]}}], "superlattice": {"thicknesses_A": {"KTaO₃": 21.9, "LaAl₀.₂₅Sc₀.₇₅O₃": 26.0}, "atoms_held": [1, 3, 6, 8, 11, 14, 17, 20, 23, 26, 29, 31, 34, 36, 39, 42, 45, 48, 51, 53, 56, 59, 63, 66, 70, 73, 76, 79, 82, 85, 89, 92, 95, 98, 102, 105, 108, 111, 115, 118], "structure_before_relaxing_A": {"symbols": ["O", "O", "O", "O", "O", "O", "O", "O", "O", "O", "O", "O", "O", "O", "O", "O", "O", "O", "O", "O", "O", "O", "O", "O", "O", "O", "O", "O", "O", "O", "O", "O", "O", "Ta", "Ta", "Ta", "Ta", "Ta", "Ta", "Ta", "Ta", "Ta", "Ta", "Ta", "K", "K", "K", "K", "K", "K", "K", "K", "K", "K", "K", "O", "O", "O", "O", "O", "O", "O", "O", "O", "O", "O", "O", "O", "O", "O", "O", "O", "O", "O", "O", "O", "O", "O", "O", "O", "O", "O", "O", "O", "O", "O", "O", "O", "O", "O", "O", "O", "O", "O", "Al", "Al", "Al", "Sc", "Sc", "Sc", "Sc", "Sc", "Sc", "Sc", "Sc", "Sc", "Sc", "La", "La", "La", "La", "La", "La", "La", "La", "La", "La", "La", "La", "La"], "cell": [[5.643, 0.0, 0.0], [0.0, 5.643, 0.0], [0.059358, 0.014232, 47.919704]], "positions": [[1.4699, 1.425216, 47.919182], [1.410542, 1.410984, 7.979311], [1.410542, 1.410984, 15.959144], [4.232042, 1.410516, 7.980355], [4.232042, 1.410516, 15.960188], [1.470316, 4.246716, 47.919182], [1.410958, 4.232484, 7.979311], [1.410958, 4.232484, 15.959144], [4.232458, 4.232016, 7.980355], [4.232458, 4.232016, 15.960188], [5.643791, 5.642948, 1.994958], [5.643791, 5.642948, 9.974791], [5.643791, 5.642948, 17.954624], [2.820709, 2.821448, 1.994958], [2.820709, 2.821448, 9.974791], [2.820709, 2.821448, 17.954624], [1.410542, 1.410984, 3.990439], [1.410542, 1.410984, 11.970272], [1.410542, 1.410984, 19.950105], [4.232042, 1.410516, 3.989395], [4.232042, 1.410516, 11.969228], [4.232042, 1.410516, 19.949061], [1.410958, 4.232484, 3.990439], [1.410958, 4.232484, 11.970272], [1.410958, 4.232484, 19.950105], [4.232458, 4.232016, 3.989395], [4.232458, 4.232016, 11.969228], [4.232458, 4.232016, 19.949061], [5.642209, 5.643052, 5.984875], [5.642209, 5.643052, 13.964708], [2.822291, 2.821552, 5.984875], [2.822291, 2.821552, 13.964708], [2.822291, 2.821552, 21.944541], [-0.0, -0.0, -0.0], [5.643, 5.643, 7.979833], [5.643, 5.643, 15.959666], [2.8215, 2.8215, 7.979833], [2.8215, 2.8215, 15.959666], [5.643, 5.643, 3.989917], [5.643, 5.643, 11.96975], [5.643, 5.643, 19.949583], [2.8215, 2.8215, 3.989917], [2.8215, 2.8215, 11.96975], [2.8215, 2.8215, 19.949583], [2.821659, 5.642783, 1.994958], [2.821659, 5.642783, 9.974791], [2.821659, 5.642783, 17.954624], [5.642841, 2.821283, 1.994958], [5.642841, 2.821283, 9.974791], [5.642841, 2.821283, 17.954624], [2.821341, 5.643217, 5.984875], [2.821341, 5.643217, 13.964708], [5.643159, 2.821717, 5.984875], [5.643159, 2.821717, 13.964708], [5.643159, 2.821717, 21.944541], [1.199414, 1.514845, 23.603007], [1.217678, 1.519224, 31.595365], [1.235942, 1.523603, 39.587723], [4.151824, 1.198274, 24.287392], [4.170088, 1.202653, 32.27975], [4.188352, 1.207032, 40.272108], [4.147258, 1.197179, 0.344762], [1.500309, 4.446916, 23.597867], [1.518573, 4.451295, 31.590225], [1.536837, 4.455674, 39.582583], [4.452718, 4.130345, 24.282252], [4.470982, 4.134724, 32.27461], [4.489246, 4.139103, 40.266968], [4.448152, 4.12925, 0.339622], [0.47798, 0.110106, 25.841078], [0.496244, 0.114485, 33.833436], [0.514508, 0.118864, 41.825794], [2.341603, 2.954631, 25.929586], [2.359867, 2.95901, 33.921944], [2.378131, 2.963389, 41.914302], [1.134324, 1.703097, 28.30272], [1.152588, 1.707476, 36.295078], [1.170852, 1.711855, 44.287436], [3.959975, 1.120229, 27.55339], [3.978239, 1.124608, 35.545748], [3.996503, 1.128987, 43.538106], [1.710421, 4.52934, 28.324228], [1.728685, 4.533719, 36.316586], [1.746949, 4.538098, 44.308944], [4.536073, 3.946472, 27.574898], [4.554337, 3.950851, 35.567256], [4.572601, 3.95523, 43.559614], [5.174153, 5.535084, 22.044182], [5.192417, 5.539463, 30.03654], [5.210681, 5.543842, 38.028898], [5.228945, 5.548221, 46.021256], [3.328793, 2.694938, 29.948032], [3.347057, 2.699317, 37.94039], [3.365321, 2.703696, 45.932748], [5.647566, 5.644095, 23.94263], [5.66583, 5.648474, 31.934988], [5.684094, 5.652853, 39.927346], [2.826066, 2.822595, 23.94263], [2.84433, 2.826974, 31.934988], [2.862594, 2.831353, 39.927346], [2.8215, 2.8215, 0.0], [5.656698, 5.646284, 27.938809], [5.674962, 5.650663, 35.931167], [5.693226, 5.655042, 43.923525], [2.835198, 2.824784, 27.938809], [2.853462, 2.829163, 35.931167], [2.871726, 2.833542, 43.923525], [2.870345, 5.470812, 25.892144], [2.888609, 5.475191, 33.884502], [2.906873, 5.47957, 41.87686], [5.615316, 2.626749, 25.891124], [5.63358, 2.631128, 33.883482], [5.651844, 2.635507, 41.87584], [2.781787, 0.174378, 21.993115], [2.800051, 0.178757, 29.985473], [2.818315, 0.183136, 37.977831], [2.836579, 0.187515, 45.970189], [0.05508, 3.02282, 29.986493], [0.073344, 3.027199, 37.978851], [0.091608, 3.031578, 45.971209]]}, "structure_after_relaxing_A": {"symbols": ["O", "O", "O", "O", "O", "O", "O", "O", "O", "O", "O", "O", "O", "O", "O", "O", "O", "O", "O", "O", "O", "O", "O", "O", "O", "O", "O", "O", "O", "O", "O", "O", "O", "Ta", "Ta", "Ta", "Ta", "Ta", "Ta", "Ta", "Ta", "Ta", "Ta", "Ta", "K", "K", "K", "K", "K", "K", "K", "K", "K", "K", "K", "O", "O", "O", "O", "O", "O", "O", "O", "O", "O", "O", "O", "O", "O", "O", "O", "O", "O", "O", "O", "O", "O", "O", "O", "O", "O", "O", "O", "O", "O", "O", "O", "O", "O", "O", "O", "O", "O", "O", "Al", "Al", "Al", "Sc", "Sc", "Sc", "Sc", "Sc", "Sc", "Sc", "Sc", "Sc", "Sc", "La", "La", "La", "La", "La", "La", "La", "La", "La", "La", "La", "La", "La"], "cell": [[5.643, 0.0, 0.0], [0.0, 5.643, 0.0], [0.059358, 0.014232, 47.919704]], "positions": [[1.345972, 1.466501, 47.518279], [1.410542, 1.410984, 7.979311], [1.40742, 1.40993, 15.948578], [4.232042, 1.410516, 7.980355], [4.228718, 1.41073, 15.98008], [1.494969, 4.381339, 47.50685], [1.410958, 4.232484, 7.979311], [1.407921, 4.229499, 15.947174], [4.232458, 4.232016, 7.980355], [4.228435, 4.228627, 15.979444], [5.776908, 5.647729, 1.976938], [5.643791, 5.642948, 9.974791], [5.688941, 5.635833, 17.966398], [2.711579, 2.830769, 2.077452], [2.820709, 2.821448, 9.974791], [2.757435, 2.817742, 17.953712], [1.40721, 1.402957, 4.047946], [1.410542, 1.410984, 11.970272], [1.447548, 1.359271, 20.090423], [4.244054, 1.406043, 3.969966], [4.232042, 1.410516, 11.969228], [4.219765, 1.390355, 19.889632], [1.404655, 4.242024, 4.050506], [1.410958, 4.232484, 11.970272], [1.441512, 4.261677, 20.093539], [4.243181, 4.243375, 3.971533], [4.232458, 4.232016, 11.969228], [4.211773, 4.246196, 19.904596], [5.624774, 5.645027, 5.993313], [5.642209, 5.643052, 13.964708], [2.837564, 2.822611, 6.01055], [2.822291, 2.821552, 13.964708], [2.989855, 2.779353, 21.860599], [-0.04624, 0.025187, 0.05111], [5.643, 5.643, 7.979833], [5.64831, 5.640838, 15.973032], [2.8215, 2.8215, 7.979833], [2.818655, 2.819602, 15.946662], [5.65653, 5.640701, 4.038331], [5.643, 5.643, 11.96975], [5.620455, 5.650915, 20.005207], [2.815567, 2.819159, 3.979018], [2.8215, 2.8215, 11.96975], [2.833136, 2.831647, 19.944705], [2.838558, 5.641618, 2.031497], [2.821659, 5.642783, 9.974791], [2.817103, 5.642551, 17.938851], [5.617264, 2.820751, 2.029377], [5.642841, 2.821283, 9.974791], [5.640595, 2.82012, 17.949371], [2.826911, 5.643131, 5.999956], [2.821341, 5.643217, 13.964708], [5.64006, 2.821441, 5.999604], [5.643159, 2.821717, 13.964708], [5.664883, 2.831387, 22.052436], [1.428828, 1.316288, 23.751008], [1.217678, 1.519224, 31.595365], [1.239344, 1.519358, 39.579046], [4.260406, 1.256435, 24.16479], [4.170088, 1.202653, 32.27975], [4.189993, 1.214837, 40.25329], [4.191627, 1.312817, 0.031838], [1.50918, 4.405132, 23.711432], [1.518573, 4.451295, 31.590225], [1.529155, 4.450497, 39.571068], [4.370402, 4.25674, 24.199355], [4.470982, 4.134724, 32.27461], [4.477943, 4.146401, 40.249642], [4.352255, 4.190836, 0.011388], [0.424246, 0.083744, 25.86994], [0.496244, 0.114485, 33.833436], [0.497202, 0.109575, 41.780616], [2.384647, 2.948509, 25.923033], [2.359867, 2.95901, 33.921944], [2.381406, 2.967021, 41.883328], [1.126905, 1.721776, 28.275299], [1.152588, 1.707476, 36.295078], [1.12727, 1.745502, 44.192011], [3.93378, 1.099688, 27.568977], [3.978239, 1.124608, 35.545748], [3.970803, 1.107241, 43.529931], [1.731593, 4.549561, 28.300718], [1.728685, 4.533719, 36.316586], [1.789308, 4.586095, 44.2073], [4.58011, 3.910564, 27.572712], [4.554337, 3.950851, 35.567256], [4.599407, 3.921744, 43.564715], [5.408835, 5.639741, 21.934833], [5.195766, 5.540473, 30.034937], [5.210681, 5.543842, 38.028898], [5.295002, 5.593096, 45.889946], [3.326326, 2.702505, 29.945975], [3.347057, 2.699317, 37.94039], [3.284056, 2.714028, 45.881813], [5.713461, 5.621692, 23.982509], [5.66583, 5.648474, 31.934988], [5.677213, 5.654086, 39.901837], [2.831611, 2.810292, 23.935849], [2.84433, 2.826974, 31.934988], [2.862776, 2.832411, 39.908551], [2.810665, 2.857541, 0.034674], [5.648771, 5.656521, 27.935622], [5.674962, 5.650663, 35.931167], [5.708012, 5.646663, 43.833581], [2.849077, 2.834682, 27.933005], [2.853462, 2.829163, 35.931167], [2.852795, 2.83479, 43.885316], [2.843976, 5.518414, 25.869264], [2.888609, 5.475191, 33.884502], [2.89538, 5.480817, 41.843383], [5.64434, 2.683558, 25.837079], [5.63358, 2.631128, 33.883482], [5.655206, 2.6396, 41.842392], [2.818206, 0.041048, 22.18925], [2.799952, 0.184362, 29.976602], [2.818315, 0.183136, 37.977831], [2.869385, 0.174833, 45.9004], [0.058529, 3.02619, 29.971402], [0.073344, 3.027199, 37.978851], [0.017202, 2.970339, 45.901404]]}}, "run_times": ["r²SCAN relaxation of a strained layer in the DFT code, 4 runs (20 atoms): 20 to 57 s each on 16 vCPUs (AMD EPYC, Intel Xeon).", "r²SCAN bands and permittivity of a strained layer in the DFT code, 2 runs (20 atoms): 50 to 105 s each on 16 vCPUs (AMD EPYC).", "r²SCAN, HSE06, dielectric-dependent hybrid and spin–orbit levels of a strained layer in the DFT code, 2 runs (20 atoms): 105 to 242 s each on 16 vCPUs (AMD EPYC, Intel Xeon).", "r²SCAN relaxation of the superlattice (120 atoms): 250 s on 16 vCPUs (AMD EPYC)."]}